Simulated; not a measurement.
{"formula": "Cu2CoSeO6", "space_group": "P-1", "property": "effective masses", "method": {"name": "r²SCAN+U without spin–orbit coupling or phonons, as the bare bands' conductivity masses, averaged over each edge's carriers at 300 K", "program": "The DFT code and BoltzTraP2 26.3.1"}, "notes": ["A carrier's mass is the harmonic mean over directions.", "The distance to the next band is the least at one k-point, among the states within 0.1 eV of the edge.", "The moments are held in their order, which a real crystal may have lost at 300 K. Another order, even of nearly the same energy, can halve or double a heavy mass.", "These masses can depend strongly on the U, and with the same U two codes differed by a quarter in one of our tests. Real carriers in such a crystal may hop as small polarons, which are left out.", "The remaining notes are on the crystal's structure and ground state.", "r²SCAN binds monovalent Cu in oxides too weakly against divalent Cu and the metal, by about 0.1 eV for each Cu atom in our test against measurement. So it makes Cu₂O unstable against CuO and Cu, though the real one is stable.", "r²SCAN+U can choose the wrong magnetic order, or give one to a crystal that really has none.", "With a U, an order of the d orbitals can distort a crystal far more than it really does."], "caution": "Some of these results are doubtful; see the notes after them.", "structure": {"cell": {"a": 5.3, "b": 5.654, "c": 6.905, "alpha": 84.69, "beta": 85.42, "gamma": 87.74}, "sites": [["Cu", "2i", 0.221, 0.1475, 0.2521], ["Cu", "2i", 0.2606, 0.6333, 0.935], ["Co", "2i", 0.2514, 0.6167, 0.4236], ["Se", "2i", 0.2415, 0.2133, 0.7531], ["O", "2i", 0.0652, 0.6362, 0.1806], ["O", "2i", 0.1171, 0.2534, 0.5046], ["O", "2i", 0.1238, 0.9292, 0.8137], ["O", "2i", 0.3418, 0.2703, 0.9957], ["O", "2i", 0.383, 0.5178, 0.6867], ["O", "2i", 0.4581, 0.8981, 0.3298]], "relaxed_in": "r²SCAN+U (U = 2.3 eV on Co)", "starting_structure": "a calculated one from the Alexandria database"}, "values": {"electron_mass_mₑ": 4.8, "electron_masses_by_direction_mₑ": {"at 7° from [1−10]": 2.5, "at 18° from [11−1]": 7.3, "at 19° from c": 12}, "electron_density_of_states_mass_mₑ": 5.0, "effective_density_of_conduction_states_at_300_K_per_cm3": 2.8e+20, "distance_to_the_next_conduction_band_of_its_spin_eV": 0.03, "hole_mass_mₑ": 9.5, "hole_masses_by_direction_mₑ": {"at 18° from the normal to the bc plane": 5.6, "at 17° from b": 9.0, "at 4° from the normal to the ab plane": 36}, "hole_density_of_states_mass_mₑ": 9.6, "effective_density_of_valence_states_at_300_K_per_cm3": 7.5e+20, "distance_to_the_next_valence_band_of_its_spin_eV": 0.05}, "ground_state": {"method": "r²SCAN+U", "program": "dft", "energy_above_hull_meV_per_atom": 140, "magnetic_order": "antiferromagnetic"}, "notes_on_the_results": {"notes": ["The gap of these bands, 0.49 eV, is well under HSE06's, 1.97, but HSE06 can overstate the gaps of such compounds, so either may be the nearer.", "The real crystal may be a metal, without these band edges.", "The magnetic cell is twice as large as the crystal's primitive cell. That folds the bands, so the next band can be the same one, brought from another wavevector.", "The remaining notes are on the crystal's structure and ground state.", "The crystal's relaxation began in space group C2/c with 20 atoms in the primitive cell, and didn't keep that symmetry.", "The crystal has moments on Cu, which has no U, and in our tests on such compounds the gap in r²SCAN+U was typically a third of HSE06's."], "on_the_method": {"known_error": "We have no test on magnets or on bands as narrow as its electrons' and holes', whose masses depend strongly on the functional and the U, and whose real carriers often hop as small polarons."}}, "run_times": {"this_property": ["r²SCAN+U single point with band energies, 8 runs (40 atoms, 100 k-points, spin-polarised): from 33 s (bands at 1 k-point) to 2.7 min (bands at 160 k-points) on 16 vCPUs, summing to 14 min.", "BoltzTraP2, band interpolation and Boltzmann transport (40 atoms, 18 bands, 336 irreducible k-points): 5 s on 4 vCPUs (AMD EPYC).", "Together these used 3.9 vCPU-hours."]}}